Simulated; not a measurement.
{"formula": "Na3Pu2TiS6", "space_group": "C2/m", "property": "magnetic ordering temperature, exchange couplings and magnons", "method": {"name": "r²SCAN fit to collinear orders' energies, with a classical Monte Carlo", "program": "The DFT code and UppASD 6.0.2", "known_error": "On insulators in our tests, it came within a quarter of the measured ordering temperature for 8 of 17, and was mostly too high."}, "notes": ["These values belong to the calculated collinear order, which may well not be the real one, and another order would have others.", "The Curie–Weiss temperature is much rougher than an ordering temperature, and can have the wrong sign where couplings compete.", "The remaining notes are on the crystal's structure and ground state.", "A partly filled 5f shell has several states in r²SCAN, and a calculation can end in one that is up to 0.1 eV per atom above the lowest, with another gap and another ranking of the magnetic orders.", "r²SCAN puts the filled 5f levels of plutonium too high and the empty ones too low, so the real gap may be much wider than r²SCAN's.", "r²SCAN can choose the wrong magnetic order, or give one to a crystal that really has none."], "caution": "Some of these results are doubtful; see the notes after them.", "structure": {"cell": {"a": 6.773, "b": 11.892, "c": 6.983, "beta": 109.25}, "sites": [["Na", "2a", 0, 0, 0], ["Na", "4g", 0, 0.333, 0], ["Pu", "4h", 0, 0.1659, 0.5], ["Ti", "2d", 0, 0.5, 0.5], ["S", "4i", 0.2614, 0, 0.7246], ["S", "8j", 0.2282, 0.3465, 0.7232]], "relaxed_in": "r²SCAN", "starting_structure": "a calculated one from the Alexandria database"}, "values": {"curie_temperature_K": null}, "ground_state": {"method": "r²SCAN", "program": "dft", "energy_above_hull_meV_per_atom": 32, "magnetic_order": "ferromagnetic", "kind_of_order_is_decided_in_this_method": false}, "notes_on_the_results": {"notes": ["Because of the f moments of Pu, none of the figures below is given as a value.", "The couplings are from the energies of collinear orders, with the relaxed crystal held. 16 runs were made, in cells of up to 24 atoms, of which 2 are left out, for moments that changed their sizes or directions. The k-meshes have 40 to 80 points.", "They are fitted to E = −Σ J e·e over pairs of unit vectors, so a positive J favours parallel spins. There are 8 couplings, out to 7.0 Å, which take in those of longer bonds. The fit has no separate term for 2 bonds within that reach, the shortest at 6.84 Å, so their couplings are either missing or taken in by others. The fit misses the energies by 0.01 meV per spin, where those energies span 25 meV per spin. The spins are Pu 5.0 and Ti 1.0 μB, by the orders' net moments. Spin–orbit coupling is left out, and the functional describes the f moments of Pu badly, so what follows may be far from the truth.", "The chief couplings in meV, each with the first atom's number of such neighbours: Pu–Ti +4.0 (2 at 3.92 Å), −2.5 (1 at 3.97 Å), −0.05 (2 at 6.97 Å); Pu–Pu +10.7 (1 at 3.94 Å), +6.6 (2 at 3.94 Å), −2.6 (2 at 6.77 Å), +2.1 (4 at 6.84 Å); Ti–Ti −1.1 (2 at 6.77 Å).", "All of one atom's couplings add up to: Pu +32.7, Ti +8.74 meV.", "Cooled in UppASD, the model ends in another collinear order, 0.12 meV per spin below this order. That gain is 1.0% of the cooled state's energy. In that state the Pu–Ti pairs at 6.97 Å that are parallel in this order have a mean cosine of −1.00.", "In a classical Monte Carlo (UppASD) the cooled state orders at 47 K, against 113 K in mean field. That state isn't the collinear order that was calculated. In one direction its order has next to no stiffness, since its layers or chains are hardly coupled or since couplings cancel, and a lone layer or chain of such spins never quite orders. So the Monte Carlo's figure is only an estimate: the temperature at which the order spreads across the finite sample that was simulated, or across one of its layers. Whether and where the real crystal orders would depend on its anisotropy and on quantum fluctuations, which are left out. The Curie–Weiss temperature is +111 K for these classical spins.", "The fit has strong couplings of opposite signs at about 6.8 Å. They may stand in for a longer bond that it lacks, in which case its ordering temperature and magnons may be far off.", "With the same couplings, quantum spins that all had one S would have mean-field and Curie–Weiss temperatures (S + 1)/S times as large as these classical ones. But the model's moments differ in size, and if the real spins do too, no such factor holds.", "The remaining notes are on the crystal's structure and ground state.", "The ground state's moments on plutonium are the spins alone, without the orbital moments that spin–orbit coupling brings. The real moments on plutonium, and their order, may be quite different, or they may vanish.", "The magnetic order is undecided, since the lowest states are too close to rank with confidence.", "The gap depends on the order: in r²SCAN and on the same k-points, another state, with opposed spins and no net moment, has a gap that is 0.13 eV wider."]}, "run_times": {"this_property": ["r²SCAN single point, 3 runs (12 atoms, 80 k-points, spin-polarised): 2.8 to 6.0 min each on 4 vCPUs (Intel Xeon), summing to 12 min.", "r²SCAN single point, 13 runs (24 atoms, spin-polarised): from 42 s (40 k-points) to 20 min (48 k-points) on 16 vCPUs (Intel Xeon), summing to 59 min.", "UppASD, classical Heisenberg Monte Carlo temperature scan with the model's ground state (3 spins and 20 couplings per cell, supercells of some thousands of spins): 46 s on 16 vCPUs (AMD EPYC).", "Together these used 17 vCPU-hours."]}}